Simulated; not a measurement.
{"material": "amorphous Co₃₆Fe₃₆B₁₉.₂Si₄.₈Nb₄", "nominal_atomic_percent": {"B": 19.2, "Co": 36.0, "Fe": 36.0, "Nb": 4.0, "Si": 4.8}, "how_its_cells_were_made": "The learned potential PET-OMat-S 1.0 cooled 4 melts of about 99 atoms (starting temperature 2600 to 2800 K) at 72 to 78 K/ps, with its pressure corrected to DFT's, to 45% of their starting temperature, and then to 300 K in a few ps. VASP, in r²SCAN at one k-point, with collinear spin from a ferromagnetic start, then relaxed each glass's atoms and volume at 0 K. So fast a quench leaves more disorder than a real glass has, and the composition may really crystallise or unmix.", "cell": "Number 1 of 3. One cell's values scatter about the glass's.", "atoms_in_the_cell": {"B": 19, "Co": 35, "Fe": 35, "Nb": 4, "Si": 5}, "structure": {"method": "A learned potential's quench, relaxed in r²SCAN by VASP.", "cubic_cell_side_angstrom": 10.094, "positions_angstrom": {"B": [[3.97, 4.15, 6.46], [1.16, 0.5, 5.56], [9.64, 5.25, 9.89], [10.02, 5.09, 4.06], [7.78, 7.39, 4.69], [5.34, 8.25, 2.2], [7.39, 9.28, 4.24], [6.99, 4.85, 9.91], [5.89, 1.77, 7.78], [5.03, 9.16, 6.13], [0.3, 0.45, 3.95], [0.64, 4.07, 9.1], [4.16, 2.37, 0.37], [8.03, 1.89, 2.35], [7.11, 8.03, 8.2], [3.73, 5.68, 9.93], [8.2, 7.62, 1.08], [3.36, 9.94, 3.44], [1.69, 2.64, 8.68]], "Co": [[7.19, 7.84, 2.79], [4.37, 10.02, 1.72], [3.57, 3.4, 4.5], [7.94, 1.1, 0.53], [1.87, 0.26, 2.02], [7.15, 3.69, 1.58], [8.73, 4.31, 5.71], [7.24, 0.18, 8.09], [1.97, 6.56, 6.73], [1.62, 9.01, 3.97], [0.27, 3.16, 7.25], [5.8, 4.53, 5.37], [1.04, 8.59, 6.18], [1.49, 3.84, 3.45], [7.98, 6.59, 9.27], [4.33, 0.48, 7.52], [8.41, 4.21, 8.4], [6.92, 8.49, 6.12], [3.57, 5.63, 4.8], [5.0, 2.42, 6.13], [2.7, 1.21, 10.09], [5.36, 0.96, 9.63], [5.31, 9.16, 4.12], [5.2, 8.38, 7.9], [6.8, 0.21, 2.63], [3.36, 2.52, 2.19], [8.97, 3.63, 3.16], [8.31, 5.63, 1.43], [5.29, 4.13, 3.03], [3.85, 7.53, 0.85], [9.26, 8.85, 4.7], [3.48, 7.93, 5.59], [5.67, 6.79, 4.51], [1.63, 8.96, 0.09], [9.98, 7.18, 0.45]], "Fe": [[3.32, 0.15, 5.54], [5.77, 4.26, 7.89], [6.43, 0.69, 5.65], [9.26, 3.23, 0.55], [4.8, 1.46, 3.84], [7.57, 5.43, 3.85], [6.88, 2.72, 9.36], [1.72, 6.02, 9.87], [0.29, 2.0, 2.35], [5.0, 4.19, 0.35], [1.36, 4.59, 5.68], [7.6, 2.57, 6.76], [2.67, 4.7, 8.04], [10.06, 5.7, 7.76], [3.93, 2.7, 8.43], [9.57, 6.51, 5.51], [0.52, 5.15, 1.85], [5.57, 6.36, 9.17], [5.74, 1.95, 1.64], [3.61, 7.75, 3.21], [8.98, 8.13, 7.23], [3.23, 7.32, 8.57], [9.2, 0.45, 6.48], [2.3, 3.67, 0.36], [1.52, 6.63, 4.15], [8.43, 1.1, 4.21], [0.13, 2.41, 5.03], [4.65, 6.18, 6.83], [9.02, 9.11, 9.4], [9.15, 1.7, 8.57], [7.37, 6.1, 6.77], [5.94, 6.12, 1.61], [9.49, 7.02, 3.06], [2.5, 2.39, 6.43], [2.15, 1.54, 4.01]], "Nb": [[3.2, 5.33, 2.18], [1.56, 0.39, 7.9], [6.48, 8.89, 0.31], [9.31, 9.49, 2.08]], "Si": [[6.95, 2.89, 4.19], [3.82, 9.39, 9.55], [1.58, 7.61, 1.92], [0.4, 0.89, 0.2], [0.86, 7.88, 8.42]]}}, "density": {"method": "The volume that VASP's r²SCAN gave after the learned potential's quench.", "known_error": "Against 31 measured amorphous metals it was 3% high on average, and its root-mean-square error in a change was 9%.", "g_per_cm3": 7.64}}